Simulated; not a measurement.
{"formula": "Y3Si5ON9", "space_group": "Pbcm", "property": "effective masses", "method": {"name": "r²SCAN without spin–orbit coupling or phonons, as the bare bands' conductivity masses, averaged over each edge's carriers at 300 K", "program": "The DFT code and BoltzTraP2 26.3.1", "known_error": "In our tests against HSE06 with spin–orbit coupling, r²SCAN's mean masses were 8% off for the electrons of 12 semiconductors and 13% off for the holes of nine, which were mostly too light."}, "notes": ["A carrier's mass is the harmonic mean over directions.", "The distance to the next band is the least at one k-point, among the states within 0.1 eV of the edge.", "Coordinates of k are in the reciprocal axes of the conventional cell.", "The remaining notes are on the crystal's structure and ground state.", "The gap in r²SCAN is typically 20 to 30% too narrow, by our tests."], "values": {"electron_mass_mₑ": 1.1, "electron_masses_by_direction_mₑ": {"along c": 0.93, "along b": 1.1, "along a": 1.1}, "electron_density_of_states_mass_mₑ": 1.1, "effective_density_of_conduction_states_at_300_K_per_cm3": 2.7e+19, "conduction_bottom_at": "Γ", "distance_to_the_next_conduction_band_eV": 0.06, "hole_mass_mₑ": 1.0, "hole_masses_by_direction_mₑ": {"along b": 0.94, "along a": 1.1, "along c": 1.2}, "hole_density_of_states_mass_mₑ": 1.0, "effective_density_of_valence_states_at_300_K_per_cm3": 2.5e+19, "valence_top_at": "zone-boundary point k = (0.5, 0, 0)", "distance_to_the_next_valence_band_eV": 0.13}, "structure": {"cell": {"a": 4.974, "b": 16.15, "c": 10.664}, "sites": [["Y", "4d", 0.2961, 0.204, 0.25], ["Y", "8e", 0.3375, 0.0999, 0.5713], ["Si", "4c", 0.8176, 0.25, 0], ["Si", "4d", 0.2511, 0.83, 0.25], ["Si", "4d", 0.3901, 0.027, 0.25], ["Si", "8e", 0.1042, 0.5762, 0.1037], ["O", "4d", 0.0818, 0.3329, 0.25], ["N", "4a", 0, 0, 0], ["N", "4d", 0.0588, 0.0629, 0.25], ["N", "4d", 0.404, 0.9242, 0.25], ["N", "8e", 0.0231, 0.1706, 0.056], ["N", "8e", 0.3895, 0.7176, 0.621], ["N", "8e", 0.4471, 0.5676, 0.1203]], "relaxed_in": "r²SCAN", "starting_structure": "a measured one from the Crystallography Open Database"}, "ground_state": {"method": "r²SCAN", "program": "dft", "energy_above_hull_meV_per_atom": 0, "magnetic_order": "none"}, "run_times": {"this_property": ["r²SCAN single point with band energies, 6 runs (72 atoms, 16 k-points): from 24 s (bands at 18 k-points) to 5.6 min (bands at 320 k-points) on 16 vCPUs (AMD EPYC), summing to 16 min.", "BoltzTraP2, band interpolation and Boltzmann transport (72 atoms, 8 bands, 485 irreducible k-points): 5 s on 4 vCPUs (Intel Xeon).", "Together these used 4.1 vCPU-hours."]}}